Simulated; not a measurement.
{"formula": "MgZrCu", "space_group": "I4mm", "property": "magnetic moments under pressure", "method": {"name": "r²SCAN, from cells of slightly less and more volume with the shape and atoms relaxed, at 0 K", "program": "dft", "known_error": "In our tests of r²SCAN on three strongly magnetic metals, the net moment's fall with pressure was within 12% of the measured one in two of them, but three times too small in YFe₂, and in 29 crystals whose d ln m/d ln V was 1 or more, another meta-GGA found no magnetic order in half, and typically differed by a factor of two in the rest."}, "notes": ["The remaining notes are on the crystal's structure and ground state.", "r²SCAN can give a metal moments that are too large, or that the real one lacks, and can choose the wrong order."], "caution": "The crystal's structure or ground state is in some doubt; see the notes after the results.", "values": {"log_moment_slope_with_log_volume": 0.58, "hydrostatic_bulk_modulus_GPa": 75.8}, "structure": {"cell": {"a": 3.085, "c": 11.68}, "sites": [["Mg", "2a", 0, 0, 0], ["Zr", "2a", 0, 0, 0.2909], ["Cu", "2a", 0, 0, 0.6416]], "relaxed_in": "r²SCAN", "starting_structure": "a calculated one from the Alexandria database"}, "ground_state": {"method": "r²SCAN", "program": "dft", "energy_above_hull_meV_per_atom": 97, "magnetic_order": "ferromagnetic", "kind_of_order_is_decided_in_this_method": false}, "notes_on_the_results": {"notes": ["With 2% less and more volume (steps of 0.02 in ln V), and the shape and atoms relaxed, in the same magnetic order, the pressure changes by +1.58 and −1.46 GPa, which is a bulk modulus of 75.8 GPa. Each 1% of volume changes a by 0.32% and c by 0.35%.", "The integral of the spin density's size, which is 0.28 μB per atom, changes by −1.33% when squeezed and by +0.98% when stretched, so d ln m/d ln V is 0.58. The net moment changes by −0.010 and +0.006 μB per formula unit.", "The remaining notes are on the crystal's structure and ground state.", "The magnetic order is undecided, since the lowest states are too close to rank with confidence."]}, "run_times": {"this_property": ["r²SCAN relaxation in a fixed cell, 7 runs (3 atoms, 3,888 k-points, spin-polarised): from 21 s (1 step) to 38 s (4 steps) on 16 vCPUs (Intel Xeon), summing to 3.4 min."]}}